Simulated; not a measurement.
{"formula": "LiAlF4", "space_group": "P2_1/c", "property": "Bader charges", "method": {"name": "r²SCAN, with Bader's analysis of the density", "program": "our DFT code", "known_error": "In our tests on over 100 crystals, our DFT code's and VASP's mean charges of an element differed by 0.01 e in the median, and by about 0.3 e at most, in perchlorates, where our DFT code's match a calculation with all the electrons."}, "notes": ["A Bader charge is not an oxidation state: in a salt it's usually smaller, and in an alloy it also counts how the atoms share the space.", "Our own script averages the atoms' charges, and gives any maximum of the density on a bond between two like atoms of a non-metal or metalloid to those atoms.", "The remaining notes are on the crystal's structure and ground state.", "The gap of a halide in r²SCAN is typically 25 to 35% too narrow, by our tests."], "structure": {"cell": {"a": 5.353, "b": 4.487, "c": 5.253, "beta": 113.18}, "sites": [["Li", "2a", 0, 0, 0], ["Al", "2d", 0.5, 0, 0.5], ["F", "4e", 0.1822, 0.1761, 0.3734], ["F", "4e", 0.3726, 0.7233, 0.6794]], "relaxed_in": "r²SCAN", "starting_structure": "a calculated one, made by putting other elements into a structure from the Materials Project or the Crystallography Open Database and relaxing it with the learned potential PET-OMat"}, "values": {"mean_charges_e": {"Li": 0.92, "Al": 2.64, "F": -0.89}, "mean_basin_volumes_Å3": {"Li": 3.0, "Al": 3.0, "F": 13.0}}, "ground_state": {"method": "r²SCAN", "program": "our DFT code", "energy_above_hull_meV_per_atom": 10, "magnetic_order": "none"}, "run_times": {"this_property": ["Our DFT code, r²SCAN single point with Bader charges (12 atoms, 350 k-points): 29 s on 4 vCPUs (Intel Xeon)."]}}